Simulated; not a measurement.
{"formula": "Co2NiPdAl4", "space_group": "R-3m", "property": "Bader charges", "method": {"name": "r²SCAN, with Bader's analysis of the density", "program": "our DFT code", "known_error": "In our tests on over 100 crystals, our DFT code's and VASP's mean charges of an element differed by 0.01 e in the median, and by about 0.3 e at most, in perchlorates, where our DFT code's match a calculation with all the electrons."}, "notes": ["A Bader charge is not an oxidation state: in a salt it's usually smaller, and in an alloy it also counts how the atoms share the space.", "Our own script averages the atoms' charges, and gives any maximum of the density on a bond between two like atoms of a non-metal or metalloid to those atoms.", "Electrons between the atoms, as in an electride, count as an atom's unless the density has a maximum there.", "The remaining notes are on the crystal's structure and ground state.", "r²SCAN puts the magnetic metals Cr, Fe and Co too low in energy beside many of their compounds, so one that has been made can seem unstable, most of all where that element is among its competing phases.", "r²SCAN can give a metal moments that are too large, or that the real one lacks, and can choose the wrong order."], "structure": {"cell": {"a": 4.119, "c": 20.221}, "sites": [["Co", "6c", 0, 0, 0.2507], ["Ni", "3a", 0, 0, 0], ["Pd", "3b", 0, 0, 0.5], ["Al", "6c", 0, 0, 0.1216], ["Al", "6c", 0, 0, 0.3723]], "relaxed_in": "r²SCAN", "starting_structure": "a calculated one from the Alexandria database"}, "values": {"mean_charges_e": {"Co": -1.53, "Ni": -2.0, "Pd": -2.46, "Al": 1.88}, "mean_basin_volumes_Å3": {"Co": 17.3, "Ni": 18.4, "Pd": 22.7, "Al": 5.8}}, "ground_state": {"method": "r²SCAN", "program": "our DFT code", "energy_above_hull_meV_per_atom": 35, "magnetic_order": "ferromagnetic"}, "run_times": {"this_property": ["Our DFT code, r²SCAN single point with Bader charges (8 atoms, 864 k-points, spin-polarised): 54 s on 4 vCPUs (AMD EPYC)."]}}